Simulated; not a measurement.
{"formula": "LuAgSi", "space_group": "P-62m", "property": "Seebeck coefficient against doping and temperature", "of": {"carriers": "electrons"}, "method": {"name": "Boltzmann equation at a constant relaxation time, on HSE06's bands with spin–orbit coupling, as our own script fitted them to its levels and r²SCAN's", "program": "The DFT code and BoltzTraP2 26.3.1", "known_error": "In our tests on five undoped semimetals at 300 K, it had the wrong sign in two, and missed the measured coefficients by 8 to 79 μV/K, while it gave another, Fe₂VAl, a false gap of about 1 eV. In later tests with the DFT code on ScAs and WSi₂, whose bands overlap by over 1 eV, it had the right signs, and missed their small coefficients by up to 7 μV/K. Our only test on a doped crystal whose bands overlap by over 0.1 eV in r²SCAN was Cu₃SbSe₄, which is really a semiconductor, and there it missed measured coefficients by up to 370 μV/K."}, "notes": ["BoltzTraP2 interpolated the bands from 559 k-points that symmetry leaves distinct, and misses further points near the edges by about 2 meV.", "Each mass is that of one parabolic band with as many electrons and the same conductivity or Seebeck coefficient. Those are of the electrons alone, and count the undoped crystal's own among them.", "The values without an axis are for grains of all orientations side by side.", "While one sign of carrier conducts, the coefficient depends on how the relaxation time changes with energy, and not on its length. The second set of values has scattering in proportion to the density of states, which in doped crystals missed measurements by more, nearly always falling short, and sometimes had the wrong sign. Among undoped semimetals it had the measured sign in CoSi, NbP, NbAs, TaAs and ScAs, but on r²SCAN's bands not in Fe₂VAl.", "Doping only moves the Fermi level in the static crystal's bands, which is crude at 10²¹ per cm³. Phonon drag and polarons are left out, and whether the crystal can be so doped or so heated isn't calculated."], "caution": "Some of these results are doubtful; see the notes after them.", "values": {"net_doping_per_cm3": [1e+18, 1e+19, 1e+20, 1e+21], "seebeck_coefficient_microvolt_per_K": {"300 K": [-17, -17, -18, -8], "600 K": [-18, -18, -21, -23], "900 K": [-10, -10, -15, -33]}, "seebeck_coefficient_with_scattering_by_density_of_states_microvolt_per_K": {"300 K": [-22, -22, -24, -7], "600 K": [-27, -27, -30, -17], "900 K": [-22, -22, -25, -24]}, "seebeck_coefficient_by_axis_microvolt_per_K": {"a": {"300 K": [-5, -6, -7, 2], "600 K": [2, 1, -3, -16], "900 K": [16, 15, 9, -29]}, "c": {"300 K": [-24, -24, -25, -14], "600 K": [-31, -31, -33, -26], "900 K": [-27, -27, -31, -35]}}, "conductivity_over_relaxation_time_1e18_per_ohm_m_s": {"300 K": [45, 45, 47, 67], "600 K": [48, 48, 49, 67], "900 K": [52, 52, 53, 68]}, "conductivity_over_relaxation_time_by_axis_1e18_per_ohm_m_s": {"a": {"300 K": [27, 27, 27, 33], "600 K": [28, 28, 29, 33], "900 K": [31, 31, 31, 35]}, "c": {"300 K": [80, 81, 86, 140], "600 K": [86, 86, 90, 130], "900 K": [94, 94, 97, 130]}}, "undoped_seebeck_coefficient_microvolt_per_K": {"300 K": -17, "600 K": -18, "900 K": -10}, "undoped_seebeck_coefficient_with_scattering_by_density_of_states_microvolt_per_K": {"300 K": -22, "600 K": -27, "900 K": -22}, "undoped_seebeck_coefficient_by_axis_microvolt_per_K": {"a": {"300 K": -5, "600 K": 2, "900 K": 16}, "c": {"300 K": -24, "600 K": -31, "900 K": -27}}, "undoped_conductivity_over_relaxation_time_1e18_per_ohm_m_s": {"300 K": 45, "600 K": 48, "900 K": 52}, "undoped_conductivity_over_relaxation_time_by_axis_1e18_per_ohm_m_s": {"a": {"300 K": 27, "600 K": 28, "900 K": 31}, "c": {"300 K": 80, "600 K": 86, "900 K": 94}}, "undoped_carriers_of_each_sign_per_cm3": {"300 K": 2.6e+20, "600 K": 3e+20, "900 K": 3.7e+20}, "fermi_level_above_the_conduction_band_bottom_eV": {"300 K": [0.14, 0.15, 0.16, 0.34], "600 K": [0.15, 0.15, 0.16, 0.34], "900 K": [0.15, 0.15, 0.17, 0.34]}, "conductivity_mass_in_electron_masses": {"300 K": [0.25, 0.25, 0.26, 0.42], "600 K": [0.28, 0.28, 0.29, 0.44], "900 K": [0.33, 0.33, 0.34, 0.47]}, "seebeck_mass_in_electron_masses": {"300 K": [0.78, 0.78, 0.77, 0.35], "600 K": [0.74, 0.74, 0.73, 0.53], "900 K": [0.71, 0.71, 0.7, 0.6]}, "highest_power_factor_over_relaxation_time_1e10_W_per_m_K2_s": {"300 K": 1.7, "600 K": 3.9, "900 K": 7.5}, "doping_at_that_power_factor_per_cm3": {"300 K": 2e+20, "600 K": 5e+20, "900 K": 1e+21}, "seebeck_coefficient_at_that_power_factor_microvolt_per_K": {"300 K": -18, "600 K": -26, "900 K": -33}, "overlap_of_these_bands_eV": 0.32}, "structure": {"cell": {"a": 6.908, "c": 4.108}, "sites": [["Lu", "3f", 0.4188, 0, 0], ["Ag", "3g", 0.7488, 0, 0.5], ["Si", "1a", 0, 0, 0], ["Si", "2d", "1/3", "2/3", 0.5]], "relaxed_in": "r²SCAN", "starting_structure": "a calculated one from the Materials Project"}, "ground_state": {"method": "r²SCAN", "program": "dft", "energy_above_hull_meV_per_atom": 0, "magnetic_order": "none"}, "notes_on_the_results": {"notes": ["The bands are r²SCAN's, corrected by a fit to HSE06's own levels at 51 k-points. Near the edges the fit misses a point that is left out of it by about 11 meV, on average.", "The bands have an overlap of 0.32 eV, against an overlap of 0.33 eV in r²SCAN with spin–orbit coupling. A narrow gap or an overlap can change much with the method, and these results with it. HSE06 was made self-consistent on a thin k-mesh, which can widen a narrow gap by about 0.05 eV.", "Within 0.3 eV of their bottom, the conduction bands have minima at a point near k = (0.2, 0.18, 0) (6 valleys). Here k is in the reciprocal axes of the conventional cell. Valleys with a barrier of under 15 meV between them count as one.", "If the real crystal has a gap, even HSE06 may leave it too narrow or closed, since the structure was relaxed without one, which can move the bonds that set it.", "The undoped crystal's own electrons and holes change the coefficient by 10 μV/K or more up to 10²⁰ per cm³ at 300 K, up to 10²⁰ at 600 K and up to 10²¹ at 900 K, and the second set's often at heavier doping and lower temperature too. Those values hang on the overlap, and on giving electrons and holes the same relaxation time.", "The undoped values hang on the overlap, and the coefficient above all on the assumption that electrons and holes have the same relaxation time.", "The highest power factor is sought among the dopings of 10¹⁷ to 10²¹ per cm³ that give the coefficient the carriers' own sign, and leave the Fermi level within 0.5 eV of the overlap. At 900 K it is still rising at one of those limits. At 300, 600 and 900 K its coefficient is under 100 μV/K in size, so the carriers' own conduction of heat would leave a poor thermoelectric.", "The remaining notes are on the crystal's structure and ground state.", "Learned potentials relaxed some other structures of this formula and put them higher, and DFT didn't calculate them, so one may still be lower."]}, "run_times": {"this_property": ["r²SCAN+SOC single point with band energies, 10 runs (9 atoms, 360 k-points): from 14 s (bands at 9 k-points) to 99 s (bands at 99 k-points) on 16 vCPUs, summing to 8.3 min.", "Gaussian-process model of a hybrid's correction to the bands, 4 runs: 3 to 4 s each on 4 vCPUs (AMD EPYC), summing to 14 s.", "HSE06+SOC single point with band energies, 4 runs (9 atoms, 36 k-points, light settings): from 3.2 min (bands at 9 k-points) to 7.3 min (bands at 12 k-points) on 16 vCPUs (Intel Xeon), summing to 20 min.", "BoltzTraP2, band interpolation and Boltzmann transport (9 atoms, 16 bands, 559 irreducible k-points): 23 s on 4 vCPUs (AMD EPYC).", "BoltzTraP2, band interpolation and search for valleys (9 atoms, 16 bands, 559 irreducible k-points): 19 s on 4 vCPUs (AMD EPYC).", "Together these used 7.5 vCPU-hours."]}}